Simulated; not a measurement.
{"formula": "GdCu(SeO3)2Cl", "space_group": "P-1", "property": "refractive index and optical absorption", "method": {"name": "r²SCAN by independent particles, moved to HSE06's gap, without excitons, local fields, phonons or spin–orbit coupling", "program": "dft", "known_error": "We have no test on magnets, and in our tests on 54 other crystals with direct gaps over 1.2 eV, it missed the refractive index measured below the gap by 3% on average."}, "notes": ["The onsets share the error of HSE06's gap. In our tests on 44 magnetic insulators of 3d metals, HSE06 missed the measured gap, mostly an edge of absorption, by 0.7 eV on average, and was usually too wide.", "Coordinates of k are in the reciprocal axes of the conventional cell.", "The remaining notes are on the crystal's structure and ground state.", "r²SCAN binds monovalent Cu in oxides too weakly against divalent Cu and the metal, by about 0.1 eV for each Cu atom in our test against measurement. So it makes Cu₂O unstable against CuO and Cu, though the real one is stable. r²SCAN binds monovalent Cu in halides too weakly against divalent Cu and the metal, by 0.3 to 0.5 eV for each Cu atom in our tests against measurement. So it makes the real CuCl, CuBr and CuI unstable, and halides with less Cu too stable.", "r²SCAN can choose the wrong magnetic order, or give one to a crystal that really has none."], "caution": "Some of these results are doubtful; see the notes after them.", "structure": {"cell": {"a": 7.024, "b": 9.22, "c": 12.02, "alpha": 70.35, "beta": 72.91, "gamma": 70.5}, "sites": [["Gd", "2i", 0.2337, 0.1125, 0.4295], ["Gd", "2i", 0.2482, 0.4152, 0.086], ["Cu", "2i", 0.0764, 0.6477, 0.3473], ["Cu", "2i", 0.4205, 0.8768, 0.1608], ["Se", "2i", 0.0337, 0.9072, 0.7481], ["Se", "2i", 0.0834, 0.2367, 0.9025], ["Se", "2i", 0.442, 0.2349, 0.5926], ["Se", "2i", 0.469, 0.5684, 0.7474], ["Cl", "2i", 0.1061, 0.6222, 0.539], ["Cl", "2i", 0.4362, 0.8538, 0.9696], ["O", "2i", 0.0169, 0.3533, 0.0003], ["O", "2i", 0.0093, -0.0002, 0.6021], ["O", "2i", 0.0687, 0.6205, 0.1939], ["O", "2i", 0.1094, 0.2197, 0.2353], ["O", "2i", 0.1285, 0.9621, 0.1734], ["O", "2i", 0.1998, 0.2073, 0.619], ["O", "2i", 0.3143, 0.2719, 0.8256], ["O", "2i", 0.3634, 0.32, 0.2771], ["O", "2i", 0.3718, 0.5871, 0.3068], ["O", "2i", 0.4368, 0.9271, 0.306], ["O", "2i", 0.4576, 0.8562, 0.5227], ["O", "2i", 0.4566, 0.5073, 0.9003]], "relaxed_in": "r²SCAN", "starting_structure": "a measured one from the Crystallography Open Database"}, "values": {"refractive_index_at_long_wavelengths": 1.87, "electronic_permittivity": 3.51, "refractive_index_at_589_nm": 1.91, "refractive_index_at_589_nm_by_polarisation": {"at 29° from b": 1.82, "at 30° from a": 1.92, "at 34° from c": 1.98}, "birefringence_at_long_wavelengths": 0.141, "birefringence_at_589_nm": 0.16, "abbe_number": 33, "onset_of_direct_absorption_at_1_per_μm_eV": 3.66, "onset_above_band_gap_eV": 0.02, "onset_of_direct_absorption_at_10_per_μm_eV": 4.9, "direct_absorption_at_589_nm_per_μm": 0, "efficiency_of_an_ideal_solar_cell_0.5_μm_thick_by_direct_absorption_percent": 0.6}, "ground_state": {"method": "r²SCAN", "program": "dft", "energy_above_hull_meV_per_atom": 2, "magnetic_order": "ferrimagnetic", "kind_of_order_is_decided_in_this_method": false}, "notes_on_the_results": {"notes": ["Every transition is moved up by 2.04 eV, which makes the least direct gap 3.66 eV, as in HSE06. That is also its band gap, to within 0.02 eV.", "The transition across r²SCAN's least direct gap, at a point near k = (0.22, −0.4, 0.04), is weak: its Kane energy 2|p|²/m is 0.03 eV, as a mean over polarisations. That is summed over the 2 transitions within about 0.03 eV of the lowest. No transition at that point up to 3.0 eV higher has a mean Kane energy of 1 eV.", "Some polarisation reaches 1 per μm at 3.66 eV, and each has done so by 4.14 eV. But they don't all reach it at once until 4.34 eV.", "Up to 11 eV, the mean ε₂, smoothed by 0.1 eV, has 5 peaks, of which the lowest in energy and the most prominent are 0.34 at 3.8 eV, 1.0 at 5.2 eV, 3.5 at 8.1 eV and 4.0 at 10.2 eV.", "The shift exceeds the gap that it corrects, so the strength of the absorption near the edge is uncertain. Where that absorption is strong, the index is uncertain too, even at long wavelengths. In a magnet one shift for all transitions is crude, and those within an ion's own shell, which colour many such crystals, are missing. Local fields, which are strong in a molecule or a molecular ion, would lower the index most along its bonds, and can halve the birefringence. r²SCAN misplaces the f levels of Gd, so the transitions from or to them are unreliable.", "The remaining notes are on the crystal's structure and ground state.", "The magnetic order is undecided, since the lowest states are too close to rank with confidence. Its opposed Gd and Cu moments are equal, as in an antiferromagnet, and it counts as ferrimagnetic only because no symmetry relates their sites.", "Without a U, the gap in r²SCAN of a compound with moments on an open d shell can be several times too narrow."]}, "run_times": {"this_property": ["HSE06 single point with band energies (44 atoms, 12 k-points, bands at 8 k-points, spin-polarised): 1.7 min on 32 vCPUs (AMD EPYC).", "r²SCAN single point with independent-particle optics (44 atoms, 80 k-points, 412 bands, k·p interpolation between the k-points, spin-polarised): 7.5 min on 16 vCPUs (AMD EPYC).", "r²SCAN single point with independent-particle optics (44 atoms, 80 k-points, 1 k-point for the optics, 112 empty bands, spin-polarised): 4.5 min on 16 vCPUs (AMD EPYC).", "Together these used 4.1 vCPU-hours."]}}